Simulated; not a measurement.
{"formula": "LuBiO4", "space_group": "C2/c", "property": "spin–orbit splittings at the band edges", "method": {"name": "r²SCAN with spin–orbit coupling", "program": "dft", "known_error": "In our tests on 11 semiconductors with no atom heavier than tellurium, r²SCAN's split-off energies were typically 5% under the measured ones (in Carrier and Wei, arXiv:cond-mat/0403409), while its gaps are usually too narrow, and its spin splittings have had only one test against measurement (Sakano et al., arXiv:1205.3005)."}, "notes": ["The bands, and so the gap, were made self-consistent with spin–orbit coupling, with no atom moved.", "The crystal has an inversion, which with time reversal keeps every level twofold, so no band's spins are split.", "r²SCAN puts lutetium's filled 4f level too high, so it may form the valence top here or mix into it, where a real crystal's doesn't.", "Coordinates of k are in the reciprocal axes of the conventional cell.", "The remaining notes are on the crystal's structure and ground state.", "The ground state's two gaps alone don't show whether spin–orbit coupling has inverted the bands."], "structure": {"cell": {"a": 7.168, "b": 10.979, "c": 5.201, "beta": 131.79}, "sites": [["Lu", "4e", 0, 0.1341, 0.25], ["Bi", "4e", 0, 0.6064, 0.25], ["O", "8f", 0.1823, 0.2808, 0.6718], ["O", "8f", 0.248, 0.0279, 0.7609]], "relaxed_in": "r²SCAN", "starting_structure": "a calculated one from the Open Quantum Materials Database"}, "values": {"r²SCAN_gap_without_the_coupling_eV": 0.99, "r²SCAN_gap_with_the_coupling_eV": 0.99, "valence_top_at": "zone-boundary point k = (0, 1, 0)", "conduction_bottom_at": "Γ", "valence_spin_splitting_meV": 0, "valence_spin_splitting_coefficient_α_eV_Å": 0, "conduction_spin_splitting_meV": 0, "conduction_spin_splitting_coefficient_α_eV_Å": 0}, "ground_state": {"method": "r²SCAN", "program": "dft", "energy_above_hull_meV_per_atom": 0, "magnetic_order": "none"}, "notes_on_the_results": {"notes": ["Without the coupling, neither edge is a threefold level that lies clear of the other bands, so no split-off energy is given.", "The remaining notes are on the crystal's structure and ground state.", "At its size, the gap in r²SCAN is typically 20 to 40% too narrow, by our tests, and can be under half the real one."]}, "run_times": {"this_property": ["r²SCAN+SOC single point with band energies (12 atoms, 96 k-points, with a search for the band edges): 1.9 min on 16 vCPUs (Intel Xeon)."]}}